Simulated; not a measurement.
{"formula": "LiReBr6", "space_group": "C2/m", "property": "band gap", "method": {"name": "HSE06, without phonons or spin–orbit coupling", "program": "dft", "known_error": "In our one test on a magnet of a 4d or 5d metal HSE06's gap was about 2 eV wider than the measured one, and in 44 magnetic insulators of 3d metals it missed by 0.7 eV on average."}, "notes": ["The least direct gap is taken within one spin.", "HSE06 with spin–orbit coupling isn't set up here for magnets.", "Spin–orbit coupling, which is left out, may change this gap.", "Coordinates of k are in the reciprocal axes of the conventional cell.", "The remaining notes are on the crystal's structure and ground state.", "Without a U, r²SCAN+rVV10 can turn an insulating oxide or halide with moments into a metal.", "The magnetic orders were compared without spin–orbit coupling, which is strong on Re, and can change which is lowest.", "r²SCAN+rVV10 can give a metal moments that are too large, or that the real one lacks, and can choose the wrong order."], "structure": {"cell": {"a": 6.544, "b": 11.112, "c": 6.406, "beta": 111.47}, "sites": [["Li", "2a", 0, 0, 0], ["Re", "2d", 0, 0.5, 0.5], ["Br", "4i", 0.272, 0, 0.73], ["Br", "8j", 0.237, 0.3406, 0.7446]], "relaxed_in": "r²SCAN+rVV10", "starting_structure": "a calculated one from the Alexandria database"}, "values": {"band_gap_eV": 0.06, "gap_type": "indirect", "valence_top_at": "zone-boundary point k = (0, 1, 0)", "conduction_bottom_at": "Γ", "least_direct_gap_eV": 0.11, "least_direct_gap_at": "zone-boundary point k = (0, 1, 0)", "band_gap_with_spin_orbit_eV": null}, "ground_state": {"method": "r²SCAN+rVV10", "program": "dft", "energy_above_hull_meV_per_atom": 39, "band_gap_eV": 0.0, "band_gap_with_spin_orbit_eV": 0.0, "magnetic_order": "ferromagnetic"}, "notes_on_the_results": {"notes": ["Both edges belong to the majority spin.", "The remaining notes are on the crystal's structure and ground state.", "Spin–orbit coupling takes the ground state's density of states at the Fermi level from 0.45 to 0.32 per eV per atom."]}, "run_times": {"this_property": ["HSE06 single point with band energies, 4 runs (8 atoms, 80 k-points, spin-polarised): from 38 s (bands at 16 k-points) to 51 s (bands at 5 k-points) on 16 vCPUs (Intel Xeon), summing to 2.9 min.", "PBEsol+U single point, 6 runs (8 atoms, 18 k-points, spin-polarised): 5 to 6 s each on 4 vCPUs (Intel Xeon), summing to 34 s.", "PBEsol+U search for the lowest filling of the orbitals (8 atoms, 18 k-points, spin-polarised, light settings): 4 s on 4 vCPUs (Intel Xeon).", "Together these used 49 vCPU-minutes."]}}